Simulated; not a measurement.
{"formula": "C3H5N", "space_group": "Pnma", "property": "relaxed structure and formation energy", "method": {"name": "r²SCAN+rVV10", "program": "dft", "known_error": "On molecular and organic crystals with hydrogen in our tests, none with a Hubbard U, it put 14 formation energies 0.1 eV per atom below their measured enthalpies, and made volumes 5% too small, on average. Its competing phases and elements may have used any of our builds. Put on one zero, their energies agreed within 0.13 meV per atom in nine of ten, but about one magnetic run in fifty ended in another state."}, "notes": ["The hull is built from a list of measured and predicted phases of these elements, in the same method. Most of those were relaxed by a learned potential and then loosely by DFT, which in a few left the potential's cell as it was.", "The formation energy leaves out zero-point energy, which matters with so much hydrogen.", "The cohesive energy is relative to free atoms, and not to free molecules.", "An organic compound can lie far above the hull and still keep, since its bonds change only over high barriers.", "The groups are judged by their atoms' distances, and leave out bonds to metals.", "A label such as C1 counts that element's sites, in the structure's order.", "The formation energy is relative to graphite, H₂ molecules and N₂ molecules.", "Our list of phases has no other structure of this formula, so none was compared.", "In a crystal of molecules, the gap in r²SCAN+rVV10 was typically 35 to 45% narrower than by G₀W₀ in our tests."], "structure": {"cell": {"a": 7.252, "b": 6.33, "c": 7.159}, "sites": [["C", "4c", 0.1131, 0.25, 0.1514], ["C", "4c", 0.2239, 0.25, 0.8223], ["C", "4c", 0.2772, 0.25, 0.0173], ["H", "4c", 0.1642, 0.25, 0.2947], ["H", "8d", 0.0276, 0.11, 0.1318], ["H", "8d", 0.1365, 0.6108, 0.5403], ["N", "4c", 0.1806, 0.25, 0.667]], "relaxed_in": "r²SCAN+rVV10", "before_relaxation": {"source": "a measured one from the Crystallography Open Database", "space_group": "Pnma", "cell": {"a": 7.562, "b": 6.591, "c": 7.236}, "sites": [["C", "4c", 0.111, 0.25, 0.1478], ["C", "4c", 0.2172, 0.25, 0.8198], ["C", "4c", 0.2684, 0.25, 0.0174], ["H", "4c", 0.149, 0.25, 0.288], ["H", "8d", 0.0305, 0.1221, 0.1339], ["H", "8d", 0.1581, 0.623, 0.5342], ["N", "4c", 0.1711, 0.25, 0.6709]]}}, "values": {"formation_energy_eV_per_atom": -0.058, "energy_above_hull_meV_per_atom": 175, "cohesive_energy_eV_per_atom": 4.46, "band_gap_eV": 6.55, "gap_is_direct": true, "least_direct_gap_eV": 6.55, "density_g_per_cm3": 1.11, "volume_Å3_per_atom": 9.13, "magnetic_order": "none", "covalent_groups_of_non_metals_per_formula_unit": {"C3H5N": 1}, "dimensions_of_bonding": 0, "is_polar": false, "nearest_neighbours_Å": {"C–H": 1.09, "C–N": 1.16}, "neighbours": {"C1": "3 H at 1.09 Å and 1 C at 1.53 Å", "C2": "1 N at 1.16 Å and 1 C at 1.45 Å (N–C–C 180°)", "C3": "2 H at 1.09 Å (107° apart) and 2 C at 1.45 and 1.53 Å (C–C–C 113°)", "H1, H2 and H3": "1 C at 1.09 Å", "N": "1 C at 1.16 Å"}, "lowest_mixture_of_other_formulas": [{"formula": "NH3", "space_group": "P2_13", "share_of_atoms": 0.444, "formation_energy_eV_per_atom": -0.365, "structure_is_from": "the Materials Project"}, {"formula": "CH4", "space_group": "I-43m", "share_of_atoms": 0.278, "formation_energy_eV_per_atom": -0.258, "structure_is_from": "the Materials Project"}, {"formula": "C", "share_of_atoms": 0.278}], "energy_above_that_mixture_meV_per_atom": 175}, "measured": ["Measured at 100 K: a = 7.562 Å, b = 6.591 Å and c = 7.236 Å (Brand et al., Journal of Synchrotron Radiation, 2019; COD 1556544). The relaxed volume is 8.9% smaller. In the measured cell, the relaxed fractional coordinates put every atom but H within 0.08 Å of its measured place, and every H within 0.19 Å. A measured place of H is often rough, above all where it was found with X-rays, which hardly see H and put it too near the atom that it is bonded to. One C atom's nearest N in the measured crystal lies at 1.13 Å, and in the relaxed one those two lie 1.16 Å apart. Either the calculation or the measurement may be at fault, since published coordinates are often much less sure than the cell.", "Measured: volume 10.02 Å³/atom (100 K, diffraction)."], "notes_on_the_results": {"notes": ["DFT reaches this structure both by itself and after a learned potential has taken the relaxation's first steps. No distortion of lower symmetry was looked for, except any that an order of spins or orbitals brings, so the crystal may be unstable against one.", "Its volume ends 9% smaller than in the measured structure from which it began. The calculation leaves out thermal and zero-point expansion.", "The strongest bonds, judged by their lengths, form separate C₃H₅N groups, and the shortest contact between those is H–H at 2.38 Å. Between atoms other than H it is C–N at 3.21 Å.", "The relaxed crystal is itself among the listed phases, and the Materials Project or the COD lists a sample in its space group.", "No moments survive from a start with parallel spins.", "The band gap is direct, at Γ."]}, "run_times": {"relaxation_and_ground_state": ["The learned potential PET-MAD, first guess at the structure, which DFT may not use (36 atoms): 34 s on 4 vCPUs (Intel Xeon).", "r²SCAN+rVV10 single point, 2 runs (36 atoms, 36 k-points, spin-polarised): 9 to 19 s each on 4 vCPUs.", "r²SCAN+rVV10 relaxation, 5 runs (36 atoms): from 7 s (36 k-points, 2 steps) to 52 s (36 k-points, 13 steps) on 4 vCPUs, summing to 1.9 min.", "r²SCAN+rVV10 single point with band energies, 2 runs (36 atoms, 36 k-points): 14 s (bands at 4 k-points) and 26 s (bands at 55 k-points) on 4 vCPUs.", "Together these used 14 vCPU-minutes."]}}